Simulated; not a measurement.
{"formula": "BeSnSb2", "space_group": "I-42d", "property": "Bader charges", "method": {"name": "r²SCAN+rVV10, with Bader's analysis of the density", "program": "our DFT code", "known_error": "In our tests on over 100 crystals, our DFT code's and VASP's mean charges of an element differed by 0.01 e in the median, and by about 0.3 e at most, in perchlorates, where our DFT code's match a calculation with all the electrons."}, "notes": ["A Bader charge is not an oxidation state: in a salt it's usually smaller, and in an alloy it also counts how the atoms share the space.", "Our own script averages the atoms' charges, and gives any maximum of the density on a bond between two like atoms of a non-metal or metalloid to those atoms.", "The values leave out spin–orbit coupling.", "The remaining notes are on the crystal's structure and ground state.", "With spin–orbit coupling a gap in r²SCAN+rVV10 is usually too narrow, so it needn't be nearer the real one than the gap without."], "caution": "The crystal's structure or ground state is in some doubt; see the notes after the results.", "values": {"mean_charges_e": {"Be": 1.46, "Sn": 0.34, "Sb": -0.9}, "mean_basin_volumes_Å3": {"Be": 3.6, "Sn": 29.3, "Sb": 39.2}}, "structure": {"cell": {"a": 6.052, "c": 12.144}, "sites": [["Be", "4a", 0, 0, 0], ["Sn", "4b", 0, 0, 0.5], ["Sb", "8d", 0.1979, 0.25, 0.125]], "relaxed_in": "r²SCAN+rVV10", "starting_structure": "a calculated one, made by putting other elements into a structure from the Materials Project or the Crystallography Open Database and relaxing it with the learned potential PET-OMat"}, "ground_state": {"method": "r²SCAN+rVV10", "program": "our DFT code", "energy_above_hull_meV_per_atom": 0, "magnetic_order": "none"}, "notes_on_the_results": {"notes": ["The remaining notes are on the crystal's structure and ground state.", "In r²SCAN+rVV10, a gap as narrow as this crystal's is often half the real one, or less."]}, "run_times": {"this_property": ["Our DFT code, r²SCAN+rVV10 single point with Bader charges (8 atoms, 200 k-points): 27 s on 4 vCPUs (AMD EPYC)."]}}